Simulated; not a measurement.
{"formula": "Ba4Ag3Ge20", "space_group": "Pm-3n", "property": "relaxed structure and ground state", "method": {"name": "r²SCAN", "program": "VASP 6.6.1", "in_general": "The crystal is relaxed with density functional theory in VASP, a plane-wave PAW code, using r²SCAN, a meta-GGA functional, with spin. DFT starts from a learned potential's guess (PET-MAD or PET-OMat) where that lies near the starting structure, and from the starting structure too where the guess goes far. A few collinear magnetic orders are tried wherever a moment survives, and the relaxation keeps the starting symmetry unless such an order lowers it. All this is at 0 K, for perfectly ordered crystals, without zero-point energy, spin–orbit coupling, a Hubbard U or long-range dispersion forces. VASP gives the energies, forces and stresses, and our own optimiser moves the atoms and the cell, with the stress corrected for the finite cutoff."}, "structure": {"cell": {"a": 10.876}, "sites": [["Ba", "2a", 0, 0, 0], ["Ba", "6c", 0.25, 0, 0.5], ["Ag", "6d", 0.25, 0.5, 0], ["Ge", "16i", 0.183, 0.183, 0.183], ["Ge", "24k", 0, 0.1153, 0.307]], "relaxed_in": "r²SCAN", "starting_structure": "a calculated one from the Materials Project", "before_relaxation": {"space_group": "Pm-3n", "cell": {"a": 11.02}, "sites": [["Ba", "2a", 0, 0, 0], ["Ba", "6c", 0.25, 0, 0.5], ["Ag", "6d", 0.25, 0.5, 0], ["Ge", "16i", 0.1829, 0.1829, 0.1829], ["Ge", "24k", 0, 0.1152, 0.3073]]}}, "values": {"volume_Å3_per_atom": 23.83, "density_g_per_cm3": 6.0, "formation_energy_eV_per_atom": -0.302, "cohesive_energy_eV_per_atom": 3.79, "band_gap_eV": 0.0, "magnetic_order": "none"}, "notes_on_the_results": {"notes": ["Relaxed Ba₄Ag₃Ge₂₀: space group Pm-3n, 54 atoms in the primitive cell, 23.83 Å³ per atom, 6.00 g/cm³", "Neighbours: Ba1 has 20 Ge (8 at 3.45 and 12 at 3.57 Å). Ba2 has 20 Ge (8 at 3.66, 8 at 4.05 and 4 at 4.23 Å) and 4 Ag at 3.85 Å. Ag has 4 Ge at 2.56 Å and 4 Ba at 3.85 Å. Ge1 has 4 Ge (3 at 2.51 and 1 at 2.52 Å), 4 Ba (1 at 3.45 and 3 at 4.05 Å) and 3 Ag at 4.05 Å [9 more Ge at 3.98 to 4.09 Å]. Ge2 has 3 Ge at 2.51 Å, 1 Ag at 2.56 Å and 4 Ba (1 at 3.57, 2 at 3.66 and 1 at 4.23 Å) [11 more Ge at 4.04 to 4.20 Å].", "Formation energy: −0.302 eV per atom, from bcc Ba (space group Im-3m), fcc Ag (space group Fm-3m) and Ge (space group Fd-3m).", "Magnetism: no moments survive from a start with parallel spins.", "Band gap (r²SCAN): none, so it is a metal. Its Fermi level lies about 0.1 eV below a gap of about 0.4 eV, with 2 holes between them for every 54 atoms. The density of states at the Fermi level, averaged over about 0.1 eV, is 0.31 per eV per atom."]}, "run_times": {"this_calculation": ["The learned potential PET-MAD, first guess at the structure, which DFT may not use (54 atoms): 9 s on 4 vCPUs (AMD EPYC).", "VASP, r²SCAN single point, 2 runs (54 atoms): 16 min (4 k-points, spin-polarised, light settings) and 63 min (54 k-points) on 16 vCPUs (AMD EPYC).", "The learned potential PET-OMat, finite-difference Hessian to precondition DFT's relaxation (54 atoms): 8 s on 4 vCPUs (AMD EPYC).", "VASP, r²SCAN relaxation (54 atoms, 3×3×3 k-mesh, 4 steps): 83 min on 16 vCPUs (AMD EPYC).", "VASP, r²SCAN single point with band energies (54 atoms, 54 k-points, bands at 26 k-points): 2.9 h on 16 vCPUs (Intel Xeon).", "Together these used 89 vCPU-hours."]}}